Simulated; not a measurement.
{"formula": "NiO", "space_group": "Fm-3m", "property": "the optical frequencies, with the atoms that move in each", "method": {"name": "lattice dynamics at Γ, starting from the crystal as relaxed in r²SCAN+U (U = 2.4 eV on Ni)", "program": "our DFT code", "run_in": "r²SCAN+U", "as_run": ["Our DFT code calculated the vibrations at Γ from displacements in r²SCAN+U, for the relaxed crystal, in its magnetic order and averaged over that order's domains."], "in_general": "The harmonic frequencies at the zone centre of the primitive cell are calculated in the ground state's own method and magnetic order, for a metal or an insulator. They leave out the longitudinal shift, anharmonicity and the rest of the zone, so they can't show that a crystal is stable. Against 15 or more crystals' measurements, r²SCAN's and HSE06's highest frequency was typically 2 or 3% off, more if soft. Our DFT code gives the force constants, or VASP the forces on displaced atoms, from which our own scripts take them. The scripts impose the crystal's symmetry and the acoustic sum rule, and find the modes."}, "values": {"lowest_optical_vibration_at_Γ_in_cm⁻¹": 390, "highest_vibration_at_Γ_without_the_longitudinal_shift_in_cm⁻¹": 390}, "structure": {"cell": {"a": 4.183}, "sites": [["Ni", "4a", 0, 0, 0], ["O", "4b", 0.5, 0.5, 0.5]], "relaxed_in": "r²SCAN+U (U = 2.4 eV on Ni)", "starting_structure": "a measured one from the Crystallography Open Database"}, "notes_on_the_results": {"notes": ["Our DFT code calculated the vibrations at Γ from displacements in r²SCAN+U, for the relaxed crystal, in its magnetic order and averaged over that order's domains.", "Optical vibrations at Γ in cm⁻¹: 390 (×3). Its kinetic energy is 79% O and 21% Ni. In a polar crystal these are the transverse frequencies.", "Each element's frequency in cm⁻¹, if one of its atoms moved in every primitive cell, all in step, with the other atoms held, as a root mean square over sites and directions: Ni 180 and O 346. That leaves out the forces between an atom and its own copies, the nearest 3.0 Å away, so an atom that moved alone could be far faster. The root mean square of all the frequencies at Γ, with the three acoustic ones as zero, is 276 cm⁻¹."]}, "run_times": {"this_calculation": ["Our DFT code, r²SCAN+U finite-difference Γ-point phonons with their ground state (4 atoms, 256 k-points, spin-polarised): 3.0 min on 4 vCPUs (Intel Xeon)."]}}